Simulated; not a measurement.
{"series": "Capture at the levels of Sb_Si in α-quartz SiO₂", "what_changes": "the charge", "about": "These values are gathered from the members' own records, and the series may have further members that aren't given here. A pair of members is compared in the methods that have both. The methods disagree on it if two put it in opposite orders, each by more than any stated margin, and it's otherwise too close to tell if one is within that margin. Signs are counted likewise. A percentage is null where the mean size is within the margin. Agreement between methods doesn't show that they're right.", "quantities": [{"quantity": "the level above the valence band, in eV", "methods_and_checks": ["DFT, in supercells of 120 to 224 sites, with the screened hybrid HSE06, r²SCAN with 1/ε∞ of exact exchange (DD-r²SCAN), the middle-range hybrid HISS and plain r²SCAN. Each has its own band edges and its own curves, along the line between the two charges' minima. A small v is a vacancy. HSE06's levels passed their lab check, missing 55 measured ones, mostly in Si, Ge and GaN, by 0.13 eV on average (10% of the gap), while HISS's and r²SCAN's failed it. HSE06's differences within a host missed by 0.14 eV, nearly their own mean size, its only three in oxides were about 0.4 eV too shallow, and no gate oxide or silicon nitride was checked."], "members": [{"member": "(+1/0)", "note": "Its own record has further notes.", "HSE06": 3.66, "DD-r²SCAN": 5.4, "HISS": 4.5, "r²SCAN": 2.67}, {"member": "(0/-1)", "note": "Its own record has further notes.", "HSE06": 4.12, "DD-r²SCAN": 5.89, "HISS": 4.83, "r²SCAN": 3.28}], "agreement": {"margin": 0.03, "all methods": {"on_each_member's_sign": {"agree": 2, "disagree": 0}, "on_each_pair's_order": {"disagree": 0}}, "DD-r²SCAN against HSE06": {"on_each_member's_sign": {"agree": 2, "disagree": 0}, "on_each_pair's_order": {"disagree": 0}, "mean_difference": 1.75, "mean_absolute_difference_as_percent_of_the_mean_size": 45.1, "mean_absolute_difference_in_changes_between_members_as_percent_of_their_mean_size": 6.5}, "HISS against HSE06": {"on_each_member's_sign": {"agree": 2, "disagree": 0}, "on_each_pair's_order": {"disagree": 0}, "mean_difference": 0.775, "mean_absolute_difference_as_percent_of_the_mean_size": 19.9, "mean_absolute_difference_in_changes_between_members_as_percent_of_their_mean_size": 28.3}, "r²SCAN against HSE06": {"on_each_member's_sign": {"agree": 2, "disagree": 0}, "on_each_pair's_order": {"disagree": 0}, "mean_difference": -0.915, "mean_absolute_difference_as_percent_of_the_mean_size": 23.5, "mean_absolute_difference_in_changes_between_members_as_percent_of_their_mean_size": 32.6}}}, {"quantity": "the mean of the two charges' relaxation energies, in eV", "methods_and_checks": ["DFT, in supercells of 120 to 224 sites, with the screened hybrid HSE06, r²SCAN with 1/ε∞ of exact exchange (DD-r²SCAN), the middle-range hybrid HISS and plain r²SCAN. Each has its own band edges and its own curves, along the line between the two charges' minima. A small v is a vacancy. These missed their lab check: 20 in HSE06, mostly in GaN, were too large by 0.17 eV on average (53% of their mean), as an offset and not a factor, though changes within a host were good to 28%."], "members": [{"member": "(+1/0)", "note": "Its own record has further notes.", "HSE06": 1.87, "DD-r²SCAN": 2.18, "HISS": 2.11, "r²SCAN": 1.77}, {"member": "(0/-1)", "note": "Its own record has further notes.", "HSE06": 1.48, "DD-r²SCAN": 1.6, "HISS": 1.6, "r²SCAN": 1.39}], "agreement": {"margin": 0.03, "all methods": {"on_each_member's_sign": {"agree": 2, "disagree": 0}, "on_each_pair's_order": {"disagree": 0}}, "DD-r²SCAN against HSE06": {"on_each_member's_sign": {"agree": 2, "disagree": 0}, "on_each_pair's_order": {"disagree": 0}, "mean_difference": 0.215, "mean_absolute_difference_as_percent_of_the_mean_size": 12.8, "mean_absolute_difference_in_changes_between_members_as_percent_of_their_mean_size": 48.7}, "HISS against HSE06": {"on_each_member's_sign": {"agree": 2, "disagree": 0}, "on_each_pair's_order": {"disagree": 0}, "mean_difference": 0.18, "mean_absolute_difference_as_percent_of_the_mean_size": 10.7, "mean_absolute_difference_in_changes_between_members_as_percent_of_their_mean_size": 30.8}, "r²SCAN against HSE06": {"on_each_member's_sign": {"agree": 2, "disagree": 0}, "on_each_pair's_order": {"disagree": 0}, "mean_difference": -0.095, "mean_absolute_difference_as_percent_of_the_mean_size": 5.7, "mean_absolute_difference_in_changes_between_members_as_percent_of_their_mean_size": 2.6}}}, {"quantity": "the classical barrier to capturing a hole, in eV, where the level is in the gap and the curves give one under 2.5", "methods_and_checks": ["DFT, in supercells of 120 to 224 sites, with the screened hybrid HSE06, r²SCAN with 1/ε∞ of exact exchange (DD-r²SCAN), the middle-range hybrid HISS and plain r²SCAN. Each has its own band edges and its own curves, along the line between the two charges' minima. A small v is a vacancy. These missed their lab check: half of 16 in HSE06 were 0.12 to 2.3 eV where the measured activation energy is under 0.09, so a high one doesn't show that the real capture is slow."], "members": [{"member": "(+1/0)", "note": "Its own record has further notes."}, {"member": "(0/-1)", "note": "Its own record has further notes."}]}]}